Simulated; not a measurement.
{"formula": "BaTiRuP2", "space_group": "I-4m2", "property": "optical response and colour of a metal", "method": {"name": "r²SCAN", "program": "dft", "known_error": "In our tests on 21 metals, its reflectance near 633 nm missed the measured one by 4 percentage points in the median, but by 19 to 28 in copper, TiN and AuAl₂, and in an earlier test by 38 in VN."}, "notes": ["The spectrum is that of independent particles, without local fields or spin–orbit coupling. The free electrons' damping isn't calculated, but taken as 0.1 eV. The transitions between bands are smeared by 0.1 eV, and their lifetimes, which would smooth peaks and dips, are left out.", "A reflectance is a flat surface's at normal incidence, and the colour is that of its mirror reflection in daylight. They and ε are means over polarisations. The film is free-standing and has that mean ε, and the sunlight is AM1.5G. The sphere is far smaller than the wavelength, and a value for a range is a mean over photon energy. The dip is the lowest clear local minimum from 390 to 750 nm, and its place is only rough.", "The lowest plasmon is taken as the first energy at which ε₁ rises through zero with an ε₂ under 2, or under 5 if that zero is sharp. The strongest peak of energy loss can lie far higher. Over 8 eV ε₁ often grazes zero, so the plasmon can be many eV wide, and another zero could have counted. Its energy hasn't been tested against measurement."], "structure": {"cell": {"a": 3.908, "c": 13.46}, "sites": [["Ba", "2a", 0, 0, 0], ["Ti", "2c", 0, 0.5, 0.25], ["Ru", "2d", 0, 0.5, 0.75], ["P", "4e", 0, 0, 0.3572]], "relaxed_in": "r²SCAN", "starting_structure": "a calculated one from the Alexandria database"}, "values": {"unscreened_plasma_energy_of_free_electrons_eV": 3.6, "least_unscreened_plasma_energy_over_polarisations_eV": 1.76, "polarisation_of_plasmon_and_onset": "across c", "lowest_plasmon_eV": 12.78, "interband_onset_eV": null, "reflectance_percent": {"450 nm": 37, "550 nm": 38, "633 nm": 46, "650 nm": 46}, "permittivity_at_633_nm": {"ε1": 2.2, "ε2": 15}, "dip_in_reflectance": {"wavelength_nm": 470, "reflectance_percent": 35}, "interband_ε2": {"0.5 eV": 10, "0.75 eV": 11, "1 eV": 17, "1.25 eV": 17, "1.5 eV": 15, "2 eV": 14, "3 eV": 11, "5 eV": 8.7}, "colour_CIELAB": {"L*": 69, "a*": 5, "b*": 3, "C*": 6}, "sunlight_absorbed_by_an_opaque_piece_percent": 55, "daylight_through_a_10_nm_film_percent": 39, "width_of_hyperbolic_range_eV": 0.12, "absorption_of_a_small_sphere_in_water_um2_per_um3": {"400 to 700 nm": 16, "700 to 1350 nm": 6.8}, "mean_interband_ε2_from_800_to_2500_nm": 14}, "ground_state": {"method": "r²SCAN", "program": "dft", "energy_above_hull_meV_per_atom": 71, "magnetic_order": "none"}, "notes_on_the_results": {"notes": ["The free electrons' plasma energy is 3.60 eV (4.2 across c and 1.8 along c). The plasmon is given for light polarised across c, where the crystal conducts best. That polarisation's ε₁ first rises through zero at 0.88 eV, but with an ε₂ of 20 that is too damped to count as a plasmon. The lowest zero that is sharp, or has little loss, is the plasmon at 12.78 eV.", "Up to 8 eV, the mean ε₂ of the transitions between bands has local peaks of 18 at 1.1 eV, 11 at 3.0 eV and 9.5 at 5.1 eV. For light polarised across c, the ε₂ of the transitions between bands is already over 1 at 0.3 eV, the lowest energy that is looked at, so no onset is given. A clear window, in which it stays under 1 just above the plasmon, is looked for only where the plasmon lies under 5 eV.", "At 633 nm, by axis, ε is 0.90 + 17i across c and 4.8 + 11i along c. Depending on the polarisation, it reflects 50% across c and 38% along c, a contrast of 12 points.", "The absorption of a small sphere of it in water has no strong, clear peak between 0.5 and 5 eV, but rises to 39 μm² per μm³ by 5 eV. The sphere's plasmon needs ε₁ near −3.5 and a small ε₂.", "From 0.51 eV to 0.63 eV the crystal is hyperbolic: ε₁ is negative for one polarisation and positive for another, and in both larger in size than ε₂. The loss matters least at 0.55 eV, where ε is −36 + 22i across c and 7.7 + 4.6i along c. Its lower end is set by the positive ε₁, and just beyond it ε is 5.0 + 5.3i along c. Its upper end is set by the negative ε₁, and just beyond it ε is −19 + 19i across c."]}, "run_times": {"this_property": ["r²SCAN single point with independent-particle optics (5 atoms, 576 k-points, 70 bands, k·p interpolation between the k-points): 34 s on 4 vCPUs (AMD EPYC)."]}}